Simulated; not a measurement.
{"formula": "BaZrO3", "space_group": "Pm-3m", "property": "surface energy and band edges", "of": {"face": "(2 1 0)", "terminations": ["ZrO2, with BaO at 0.94 Å beneath it as cut", "BaO, with ZrO2 at 0.94 Å beneath it as cut"]}, "method": {"name": "r²SCAN on a slab, with HSE06 for the band edges that are marked so", "program": "dft", "known_error": "In our tests on ten faces, ionisation energies were on average 0.4 eV off in HSE06 and 0.8 in r²SCAN, and up to 1.1 and 1.7 too low (MgO), and seven faces' affinities 0.3 and 0.4 eV off on average, and up to 0.9 and 1.2; the surface energy is untested."}, "notes": ["The band edges are the crystal's own, and leave out the face's states in the gap, which either side may hold.", "The cut breaks 25.3 Ba–O (2.97 Å) and 7.6 Zr–O (2.10 Å) bonds per nm², for the two new faces together.", "The slab's two sides differ, so its energy and stress are their means, and any pair of numbers is in the order of the terminations.", "The slab is bare and stoichiometric. A learned potential (PET-OMat) chose its cut and starting positions, from which r²SCAN relaxed it, with its middle held. A reconstruction may have been missed.", "The remaining notes are on the crystal's structure and ground state.", "The gap in r²SCAN is typically 20 to 30% too narrow, by our tests."], "structure": {"cell": {"a": 4.205}, "sites": [["Ba", "1a", 0, 0, 0], ["Zr", "1b", 0.5, 0.5, 0.5], ["O", "3c", 0, 0.5, 0.5]], "relaxed_in": "r²SCAN", "starting_structure": "a measured one from the Crystallography Open Database", "slab": {"atoms": 45, "thickness_A": 16.9, "surface_cell": {"a": 4.21, "b": 9.4, "gamma": 90.0}}}, "values": {"mean_surface_energy_J_per_m2": 1.46, "ionisation_energy_eV": [5.4, 4.54], "electron_affinity_eV": [1.67, 0.8], "ionisation_energy_hse06_eV": [6.03, 5.17], "electron_affinity_hse06_eV": [1.34, 0.48], "filled_surface_states_above_valence_top_eV": 0.31, "empty_surface_states_below_conduction_bottom_eV": 0.18, "mean_tensile_surface_stress_averaged_over_directions_N_per_m": 1.1, "outer_atoms_move_out_from_slab_middle_A": [{"Zr": -0.14, "O": {"least": -0.26, "greatest": 0.27}}, {"Ba": -0.32, "O": -0.21}]}, "ground_state": {"method": "r²SCAN", "program": "dft", "energy_above_hull_meV_per_atom": 0, "magnetic_order": "none"}, "notes_on_the_results": {"notes": ["Another cut of this face gives 1.45 J/m²."]}, "run_times": {"this_property": ["The learned potential PET-OMat, first guess at the structure, which DFT may not use (5 atoms): 9 s on 4 vCPUs (AMD EPYC).", "The learned potential PET-OMat, screening and relaxations of candidate slabs, 3 runs (at most 128 atoms): from 34 s (1 face) to 2.7 min (7 faces) on 16 vCPUs (AMD EPYC), summing to 4.4 min.", "r²SCAN single point, 11 runs: from 1 s (5 atoms, 150 k-points) to 2.6 min (50 atoms, 6 k-points, cell with vacuum) on 4 vCPUs, summing to 8.0 min.", "r²SCAN single point, 7 runs (cell with vacuum): from 36 s (50 atoms, 12 k-points) to 2.3 min (90 atoms, 9 k-points) on 16 vCPUs, summing to 7.3 min.", "r²SCAN relaxation in a fixed cell (20 atoms, 16 k-points, cell with vacuum, 5 steps): 92 s on 4 vCPUs (Intel Xeon).", "r²SCAN relaxation in a fixed cell, 7 runs (cell with vacuum): from 53 s (30 atoms, 16 k-points, 5 steps) to 9.1 min (90 atoms, 4 k-points, 9 steps) on 16 vCPUs, summing to 32 min.", "r²SCAN single point with band energies, 4 runs (cell with vacuum): from 49 s (30 atoms, 25 k-points, bands at 23 k-points) to 9.4 min (90 atoms, 9 k-points, bands at 14 k-points) on 16 vCPUs, summing to 15 min.", "r²SCAN single point with band energies (5 atoms, 5×5×5 k-mesh, bands at 1 k-point): 4 s on 4 vCPUs (Intel Xeon).", "HSE06 single point with band energies (5 atoms, 5×5×5 k-mesh, bands at 1 k-point): 7 s on 16 vCPUs (Intel Xeon).", "HSE06 single point, 4 runs (cell with vacuum): from 56 s (20 atoms, 9 k-points) to 71 min (60 atoms, 4 k-points) on 16 vCPUs, summing to 88 min.", "Together these used 40 vCPU-hours.", "These runs were for 4 cuts of its faces together."]}}